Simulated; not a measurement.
{"formula": "Y5NbN6", "space_group": "C2/m", "property": "plasma frequency and Fermi velocity", "method": {"name": "r²SCAN", "program": "The DFT code and BoltzTraP2 26.3.1", "known_error": "In our tests on 28 metals, its plasma frequencies missed the measured ones by 13% in the median and were mostly too high, most of all in the magnets Fe and FeSn, at 1.7 and 2.6 times the measured."}, "notes": ["BoltzTraP2 interpolated the bands from 366 irreducible k-points. The sums over the Fermi surface are at 300 K, without spin–orbit coupling. The plasma frequency is Drude's, unscreened. All electrons are taken to have one mean free path λ, which isn't calculated. Correlations that make electrons heavier are left out."], "structure": {"cell": {"a": 5.866, "b": 10.145, "c": 5.861, "beta": 109.49}, "sites": [["Y", "2a", 0, 0, 0], ["Y", "4g", 0, 0.3342, 0], ["Y", "4h", 0, 0.1666, 0.5], ["Nb", "2d", 0, 0.5, 0.5], ["N", "4i", 0.2655, 0, 0.7397], ["N", "8j", 0.2357, 0.3434, 0.7366]], "relaxed_in": "r²SCAN", "starting_structure": "a calculated one from the Alexandria database"}, "values": {"plasma_frequency_eV": 4.25, "rms_fermi_velocity_1e5_m_per_s": 6.48, "resistivity_times_mean_free_path_1e-16_ohm_m2": 18.1, "lowest_plasma_frequency_eV": 4.14, "highest_plasma_frequency_eV": 4.32, "resistivity_times_mean_free_path_along_best_axis_1e-16_ohm_m2": 17.1, "resistivity_times_mean_free_path_along_worst_axis_1e-16_ohm_m2": 19.6}, "ground_state": {"method": "r²SCAN", "program": "dft", "energy_above_hull_meV_per_atom": 45, "magnetic_order": "none"}, "notes_on_the_results": {"notes": ["The plasma frequency is 4.32 eV along [10−1], 4.29 along b and 4.14 along [101], with a root mean square of 4.25. On their own k-mesh, these sums have 0.23 states per eV and atom at the Fermi level.", "The resistivity times λ is 17.1 × 10⁻¹⁶ Ω m² along b, 17.8 at 14° from [10−1] and 19.6 at 14° from [101], with a harmonic mean of 18.1."]}, "run_times": {"this_property": ["r²SCAN single point with band energies, 3 runs (12 atoms, 256 k-points): from 24 s (bands at 320 k-points) to 25 s (bands at 366 k-points) on 16 vCPUs (Intel Xeon), summing to 74 s.", "BoltzTraP2, band interpolation and Boltzmann transport, 2 runs (12 atoms, 3 bands): 5 s (150 irreducible k-points) and 7 s (366 irreducible k-points) on 4 vCPUs (Intel Xeon).", "Together these used 21 vCPU-minutes."]}}